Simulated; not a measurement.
{"formula": "K6Yb3P5S20", "space_group": "C2/c", "property": "a calculation that gave no result", "of": "relaxed structure and ground state", "method": {"name": "RPBE", "program": "dft", "in_general": "The crystal is relaxed with density functional theory in a plane-wave PAW code, using RPBE, a GGA functional, with spin. DFT starts from a learned potential's guess (PET-MAD or PET-OMat) where that lies near the starting structure, and from the starting structure too where the guess goes far. A few collinear magnetic orders are tried wherever a moment survives, and the relaxation keeps the starting symmetry unless such an order lowers it. All this is at 0 K, for perfectly ordered crystals, without zero-point energy, spin–orbit coupling, a Hubbard U or long-range dispersion forces."}, "notes": ["Its times may leave out other runs that it had begun."], "structure": {"relaxed_in": null, "starting_structure": "a measured one from the Crystallography Open Database", "before_relaxation": {"space_group": "C2/c", "cell": {"a": 27.12, "b": 12.551, "c": 25.193, "beta": 118.94}, "sites": [["K", "8f", 0.0308, 0.1786, 0.0217], ["K", "8f", 0.0686, 0.2107, 0.2303], ["K", "8f", 0.0722, 0.2054, 0.732], ["K", "8f", 0.1682, 0.3326, 0.577], ["K", "8f", 0.1779, 0.4018, 0.3624], ["K", "8f", 0.2178, 0.2899, 0.0736], ["Yb", "8f", 0.0141, 0.4903, 0.8775], ["Yb", "8f", 0.125, 0.0062, 0.4374], ["Yb", "8f", 0.2327, 0.0302, 0.2434], ["P", "8f", 0.0674, 0.2624, 0.4078], ["P", "8f", 0.0831, 0.2621, 0.9056], ["P", "8f", 0.1267, 0.4623, 0.69], ["P", "8f", 0.1697, 0.0006, 0.5947], ["P", "8f", 0.1773, 0.0278, 0.3362], ["S", "8f", 0.021, 0.1267, 0.3848], ["S", "8f", 0.0341, 0.1338, 0.8969], ["S", "8f", 0.0454, 0.356, 0.4604], ["S", "8f", 0.0503, 0.3509, 0.332], ["S", "8f", 0.0505, 0.3483, 0.8263], ["S", "8f", 0.0679, 0.3733, 0.6204], ["S", "8f", 0.0821, 0.4445, 0.2177], ["S", "8f", 0.0863, 0.3658, 0.9706], ["S", "8f", 0.0935, 0.0479, 0.5278], ["S", "8f", 0.0951, 0.0302, 0.3158], ["S", "8f", 0.1503, 0.2248, 0.4515], ["S", "8f", 0.1599, 0.2024, 0.9277], ["S", "8f", 0.163, 0.1311, 0.1393], ["S", "8f", 0.1736, 0.4496, 0.1634], ["S", "8f", 0.1819, 0.3695, 0.7601], ["S", "8f", 0.1911, 0.1003, 0.7954], ["S", "8f", 0.1958, 0.1628, 0.3013], ["S", "8f", 0.2087, 0.1166, 0.6585], ["S", "8f", 0.2154, 0.0325, 0.0523], ["S", "8f", 0.2264, 0.0249, 0.4279]]}}, "notes_on_the_results": {"notes": ["It was stopped before it finished."]}, "run_times": {"this_calculation": ["The learned potential PET-MAD, first guess at the structure, which DFT may not use (136 atoms): 44 s on 4 vCPUs (AMD EPYC).", "RPBE single point, 17 runs (136 atoms): from 7.0 min (12 k-points, light settings) to 4.1 h (12 k-points, spin-polarised, light settings) on 16 vCPUs, summing to 27 h.", "RPBE single point, 16 runs (136 atoms, spin-polarised): from 57 min (24 k-points) to 2.4 h (12 k-points, light settings) on 32 vCPUs, summing to 30 h.", "RPBE single point, with its SCF unconverged, 63 runs (136 atoms, spin-polarised): from 13 min (3 k-points) to 4.6 h (12 k-points, light settings) on 16 vCPUs, summing to 135 h.", "RPBE single point, with its SCF unconverged (136 atoms, 24 k-points, spin-polarised): 36 min on 32 vCPUs (AMD EPYC).", "RPBE relaxation, with its SCF unconverged, 2 runs (136 atoms, spin-polarised): 42 min (9 k-points) and 66 min (12 k-points) on 16 vCPUs.", "RPBE relaxation, 2 runs (136 atoms, spin-polarised): 3.5 h (9 k-points, 8 steps) and 9.7 h (12 k-points, 10 steps) on 32 vCPUs (AMD EPYC).", "RPBE single point, out of memory, 42 runs (136 atoms, spin-polarised): from 1 s to 4 s (both of those: 12 k-points, light settings) on 32 vCPUs, summing to 87 s.", "Together these used 4041 vCPU-hours."]}}